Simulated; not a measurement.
{"formula": "Ca3Cu8", "space_group": "Im-3m", "property": "relaxed structure and formation energy", "method": {"name": "r²SCAN", "program": "dft", "known_error": "On alloys and other crystals with few anions or none in our tests, it missed measured formation enthalpies by 0.05 eV per atom and volumes by 1.5% on average. Its competing phases and elements may have used any of our builds. Put on one zero, their energies agreed within 0.13 meV per atom in nine of ten, but about one magnetic run in fifty ended in another state."}, "notes": ["A learned potential took the relaxation's first steps, and DFT finished it. No distortion of lower symmetry was looked for, except any that an order of spins or orbitals brings, so the crystal may be unstable against one.", "The hull is built from a list of measured and predicted phases of these elements, in the same method. Most of those were relaxed by a learned potential and then loosely by DFT, which in a few left the potential's cell as it was.", "In our tests the cohesive energies of 22 transition metals missed by 0.4 eV per atom on average, and a compound carries its elements' errors in proportion.", "The states at the Fermi level are averaged over about 0.1 eV.", "A label such as Cu1 counts that element's sites, in the structure's order.", "The formation energy is relative to fcc Ca and fcc Cu.", "Our list of phases has no other structure of this formula, so none was compared."], "values": {"formation_energy_eV_per_atom": -0.09, "energy_above_hull_meV_per_atom": 23, "cohesive_energy_eV_per_atom": 3.49, "band_gap_eV": 0.0, "states_at_fermi_level_per_eV_per_atom": 0.34, "unenhanced_sommerfeld_coefficient_mJ_per_K2_per_mol_of_atoms": 0.81, "density_g_per_cm3": 5.68, "volume_Å3_per_atom": 16.71, "magnetic_order": "none", "dimensions_of_bonding": 3, "is_polar": false, "nearest_neighbours_Å": {"Cu–Cu": 2.48, "Ca–Cu": 2.89}, "neighbours": {"Ca": "12 Cu (4 at 2.89, 4 at 3.02 and 4 at 3.21 Å) and 4 Ca at 3.65 Å", "Cu1": "6 Cu at 2.48 Å and 6 Ca at 3.21 Å [icosahedron]", "Cu2": "8 Cu (2 at 2.48, 4 at 2.61 and 2 at 3.05 Å) and 4 Ca (2 at 2.89 and 2 at 3.02 Å)"}, "lowest_mixture_of_other_formulas": [{"formula": "CaCu5", "space_group": "P6/mmm", "share_of_atoms": 0.682, "formation_energy_eV_per_atom": -0.115, "structure_is_from": "the Materials Project"}, {"formula": "CaCu", "space_group": "P2_1/m", "share_of_atoms": 0.318, "formation_energy_eV_per_atom": -0.108, "structure_is_from": "the Materials Project"}], "energy_above_that_mixture_meV_per_atom": 23}, "structure": {"cell": {"a": 9.026}, "sites": [["Ca", "12e", 0.2863, 0, 0], ["Cu", "8c", 0.25, 0.25, 0.25], ["Cu", "24h", 0, 0.3312, 0.3312]], "relaxed_in": "r²SCAN", "before_relaxation": {"source": "a guess, made by putting other elements into another crystal's structure, and relaxing or resizing it with learned potentials", "space_group": "Im-3m", "cell": {"a": 9.024}, "sites": [["Ca", "12e", 0.2847, 0, 0], ["Cu", "8c", 0.25, 0.25, 0.25], ["Cu", "24h", 0, 0.3315, 0.3315]]}}, "notes_on_the_results": {"notes": ["The relaxed crystal is itself among the listed phases, one built by analogy with a form of Ca₃Ag₈.", "No lower state came from starting with parallel spins."]}, "run_times": {"relaxation_and_ground_state": ["The learned potential PET-MAD, first guess at the structure, which DFT may not use (22 atoms): 9 s on 4 vCPUs (AMD EPYC).", "r²SCAN single point, 4 runs (22 atoms): from 19 s (5×5×5 k-mesh, light settings) to 43 s (5×5×5 k-mesh, spin-polarised, light settings) on 4 vCPUs (Intel Xeon), summing to 1.9 min.", "r²SCAN single point (22 atoms, 7×7×7 k-mesh): 15 s on 16 vCPUs (Intel Xeon).", "r²SCAN relaxation, 2 runs (22 atoms): 19 s (5×5×5 k-mesh, 4 steps) and 22 s (4×4×4 k-mesh, 3 steps) on 16 vCPUs (Intel Xeon).", "r²SCAN single point with band energies (22 atoms, 5×5×5 k-mesh, bands at 47 k-points): 24 s on 16 vCPUs (Intel Xeon).", "Together these used 29 vCPU-minutes."]}}